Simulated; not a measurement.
{"formula": "MnSiS4", "space_group": "C2/m", "property": "dielectric response", "method": {"name": "r²SCAN+rVV10 finite displacements for the vibrations and the Born charges, by forces and Berry phases, and HSE06 perturbation theory for the electronic permittivity, at 0 K, in its magnetic order", "program": "dft", "known_error": "In our tests of this method on magnetic insulators in which HSE06 gave a value, most of them with a U, the electronic permittivity was typically 5% from the measured one (12 crystals, whose mean errors reached 10%), and the static one typically 7% (15, many measured at room temperature, whose mean errors reached 21%), but no tested crystal was made of layers or chains."}, "notes": ["Perturbation theory here doesn't take r²SCAN with spin, so the electronic permittivity is HSE06's, on the same structure.", "The indices and the reflectance, at normal incidence, hold well below the gap and above the vibrations, and the polarisability is by Clausius and Mossotti's relation. A single permittivity is a mean over directions, and the single index and the reflectance follow from the mean electronic permittivity. The principal indices are listed lowest first, and the birefringence is their spread.", "Tensors have x along a and y in the plane of a and b, and a Born tensor is that of the atom at its site's listed position, with a row for each direction of the field. An element's sites are numbered in the structure's order.", "The listed frequencies are harmonic, at Γ and transverse, with each degenerate set given once. Stability away from Γ wasn't calculated.", "The remaining notes are on the crystal's structure and ground state.", "Without a U, the gap in r²SCAN+rVV10 of a compound with moments on an open d shell can be several times too narrow.", "r²SCAN+rVV10 can choose the wrong magnetic order, or give one to a crystal that really has none."], "caution": "Some of these results are doubtful; see the notes after them.", "structure": {"cell": {"a": 12.881, "b": 3.308, "c": 5.762, "beta": 116.46}, "sites": [["Mn", "2a", 0, 0, 0], ["Si", "2d", 0, 0.5, 0.5], ["S", "4i", 0.1133, 0, 0.4501], ["S", "4i", 0.3867, 0, 0.0608]], "relaxed_in": "r²SCAN+rVV10", "starting_structure": "a calculated one from the Alexandria database"}, "values": {"static_permittivity": 15.1, "electronic_permittivity": 9.49, "ionic_permittivity": 5.62, "refractive_index": 3.08, "principal_refractive_indices": [2.267, 3.337, 3.494], "birefringence": 1.228, "reflectance_below_the_gap": 0.26, "electronic_polarisability_Å3_per_formula_unit": 19.4, "static_permittivity_tensor": [[8.35, 0, -5.8], [0, 20.9, 0], [-5.8, 0, 16.1]], "electronic_permittivity_tensor": [[6.5, 0, -2.52], [0, 12.2, 0], [-2.52, 0, 9.77]], "born_charges_e": [{"site": "Mn", "mean": 3.08, "tensor": [[1.14, 0, -1.16], [0, 5.25, 0], [-0.8, 0, 2.84]]}, {"site": "Si", "mean": 3.42, "tensor": [[2.05, 0, -1.86], [0, 4.0, 0], [-2.4, 0, 4.21]]}, {"site": "S1", "mean": -1.59, "tensor": [[-0.72, 0, 0.97], [0, -1.61, 0], [0.67, 0, -2.45]]}, {"site": "S2", "mean": -1.65, "tensor": [[-0.87, 0, 0.54], [0, -3.01, 0], [0.93, 0, -1.08]]}], "infrared_active_frequencies_cm-1": [160, 170, 255, 280, 318, 332, 353, 429, 476], "permittivity_that_each_adds": [0.04, 0.0, 0.18, 1.66, 2.12, 1.25, 0.02, 0.25, 0.1], "other_optical_frequencies_cm-1": [229, 261, 268, 274, 344, 359], "highest_polar_longitudinal_frequency_cm-1": 491}, "ground_state": {"method": "r²SCAN+rVV10", "program": "dft", "energy_above_hull_meV_per_atom": 40, "magnetic_order": "antiferromagnetic"}, "notes_on_the_results": {"notes": ["Light that passes straight through the layers has indices of 3.335 and 3.494, which differ by 0.160.", "For a field straight across the layers the static permittivity is 5.26. Of the 5.62 that the ions add to the mean permittivity, 2.12 comes from the vibration at 318 cm⁻¹ (kinetic energy 44% S, 43% Mn and 13% Si), 1.66 from that at 280 cm⁻¹ (57% S and 43% Mn) and 1.25 from that at 332 cm⁻¹ (64% Si and 34% S). The lowest vibration that adds 0.1 or more is at 255 cm⁻¹ (52% S, 26% Mn and 22% Si), and adds 0.18. The polar vibrations' mean frequency, weighted by what each adds and taken over inverse squares, is 310 cm⁻¹.", "The lowest optical vibration's kinetic energy is 48% S, 30% Mn and 22% Si, and the highest one's 59% Si, 31% S and 10% Mn.", "Where the gap without exact exchange is narrow or closed, as it is here, HSE06's electronic permittivity can be far off.", "The structure's symmetry forbids piezoelectricity.", "For comparison, the crystal was relaxed again and calculated wholly in PBEsol, with a U of 3.9 eV on Mn, without dispersion forces. Its volume there is 3.3% larger. Its gap on the k-mesh is then 0.22 eV. That gives a mean electronic permittivity of 12.04 and a static one of 15.8, with the lowest vibration at 149 cm⁻¹. That relaxation, and any run in PBEsol with phonons or Berry phases, count in this record's times, but not in its values."]}, "run_times": {"this_property": ["r²SCAN+rVV10 finite-difference Γ-point phonons with their ground state (12 atoms, 225 k-points, spin-polarised): 2.9 min on 16 vCPUs (AMD EPYC).", "r²SCAN+rVV10 single point with Berry-phase polarisation, 13 runs (12 atoms, 11×11×11 k-mesh, spin-polarised): 75 s to 3.6 min each on 16 vCPUs (Intel Xeon), summing to 28 min.", "HSE06 single point (12 atoms, 48 k-points, spin-polarised): 28 s on 16 vCPUs (Intel Xeon).", "HSE06 DFPT permittivity and Born charges with their ground state (12 atoms, 48 k-points, further k-points of its own for the field's response, spin-polarised): 33 min on 32 vCPUs (Intel Xeon).", "PBEsol+U single point, 12 runs (12 atoms, spin-polarised): from 8 s (36 k-points, light settings) to 19 s (48 k-points) on 4 vCPUs (Intel Xeon), summing to 2.7 min.", "PBEsol+U single point (12 atoms, 288 k-points, spin-polarised): 11 s on 16 vCPUs (Intel Xeon).", "PBEsol+U search for the lowest filling of the orbitals, 2 runs (12 atoms, 24 k-points, spin-polarised, light settings): 7 to 12 s each on 4 vCPUs (Intel Xeon).", "PBEsol+U relaxation, 2 runs (12 atoms, spin-polarised): 9 s (216 k-points, 2 steps) and 24 s (120 k-points, 8 steps) on 16 vCPUs (Intel Xeon).", "PBEsol+U single point with band energies, 3 runs (12 atoms, 216 k-points, spin-polarised): from 10 s (bands at 20 k-points) to 18 s (bands at 15 k-points) on 16 vCPUs, summing to 43 s.", "PBEsol+U DFPT Γ-point phonons, permittivity and Born charges with their ground state (12 atoms, 216 k-points, 1,029-point k-mesh for the density and further k-points of its own for the field's response, spin-polarised): 2.2 min on 32 vCPUs (AMD EPYC).", "Together these used 28 vCPU-hours."]}}